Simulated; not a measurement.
{"formula": "Ag7Au3Sn", "space_group": "P3m1", "property": "electric field gradients and quadrupole couplings", "method": {"name": "r²SCAN", "program": "dft", "known_error": "These runs use's own PAW data, which differ from the ground state's."}, "notes": ["The gradients are for atoms at rest. Vzz is the tensor's principal value of largest size. A coupling is the size of eQVzz/h, for the isotope's tabulated quadrupole moment Q (Stone, IAEA, INDC(NDS)-0833, 2021). A site's number counts its element's sites in the structure's order.", "Spin–orbit coupling is left out, which can move the gradients at and beside Au and Sn. In our tests it moved some heavy elements' by next to nothing, and Bi's in Bi₂Se₃ by over half."], "caution": "Some of these results are doubtful; see the notes after them.", "structure": {"cell": {"a": 5.804, "c": 7.092}, "sites": [["Ag", "1a", 0, 0, 0], ["Ag", "3d", 0.5032, 0.4968, 0.0039], ["Ag", "3d", 0.8317, 0.1683, 0.6641], ["Au", "3d", 0.1649, 0.8351, 0.3283], ["Sn", "1b", "1/3", "2/3", 0.6554]], "relaxed_in": "r²SCAN", "starting_structure": "a calculated one from the Alexandria database"}, "values": {"sites": {"Ag1": {"Vzz_1e21_V_per_m2": -1.73, "asymmetry": 0.0}, "Ag2": {"Vzz_1e21_V_per_m2": 3.46, "asymmetry": 0.93}, "Ag3": {"Vzz_1e21_V_per_m2": -3.46, "asymmetry": 0.89}, "Au": {"Vzz_1e21_V_per_m2": 11.3, "asymmetry": 0.85, "Vzz_axis": "at right angles to c", "isotope": "197Au", "quadrupole_coupling_size_MHz": 150, "highest_NQR_line_MHz": 83.7}, "Sn": {"Vzz_1e21_V_per_m2": 4.19, "asymmetry": 0.0}}}, "ground_state": {"method": "r²SCAN", "program": "dft", "energy_above_hull_meV_per_atom": 99, "magnetic_order": "none"}, "notes_on_the_results": {"notes": ["By Löwdin's projections in the DFT code, Au's d orbitals hold 9.77 electrons, and dxy + dx²−y² − (dxz + dyz)/2 − dz² is −0.05, with z along the axis of Vzz. These counts move charge from anions to cations, so they compare only between sites with like neighbours, and to about 0.03 electron. A positive imbalance makes Vzz more positive, but uneven p orbitals, which aren't counted, often outweigh it.", "The gradient at Au is less sure than the known error says. Those of linear gold(I) were 11 to 38% too small, and those of square-planar gold(III) up to 1.9 mm/s off, most of all where the measured one is near zero.", "At Ag1, Ag2, Ag3 and Sn, a coarser mesh of k-points may change the gradient by up to a quarter, or by 0.04 × 10²¹ V/m² where it is small.", "Where the asymmetry is near 1, Vzz's sign and axis say little."]}, "run_times": {"this_property": ["r²SCAN single point with electric field gradients (11 atoms, 972 k-points): 2.0 min on 4 vCPUs (Intel Xeon).", "r²SCAN single point with electric field gradients on a coarser k-mesh as a check (11 atoms, 525 k-points): 71 s on 4 vCPUs (Intel Xeon).", "r²SCAN single point (11 atoms, 525 k-points): 2.4 min on 4 vCPUs (Intel Xeon).", "Together these used 22 vCPU-minutes."]}}